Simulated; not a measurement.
{"formula": "Sc2Ga5Al", "space_group": "Pbam", "property": "electric field gradients and quadrupole couplings", "method": {"name": "r²SCAN", "program": "dft", "known_error": "In our tests on 74 crystals, 83 quadrupole couplings of various elements lay typically 10% from the measured ones, and within 25% four times in five, though small ones can be far off."}, "notes": ["The gradients are for atoms at rest. Vzz is the tensor's principal value of largest size. A coupling is the size of eQVzz/h, for the isotope's tabulated quadrupole moment Q (Stone, IAEA, INDC(NDS)-0833, 2021). A site's number counts its element's sites in the structure's order."], "caution": "Some of these results are doubtful; see the notes after them.", "structure": {"cell": {"a": 5.742, "b": 11.493, "c": 4.085}, "sites": [["Sc", "4g", 0.2418, 0.1273, 0], ["Ga", "2b", 0, 0, 0.5], ["Ga", "4g", 0.2422, 0.3775, 0], ["Ga", "4h", 0.0046, 0.7472, 0.5], ["Al", "2d", 0, 0.5, 0.5]], "relaxed_in": "r²SCAN", "starting_structure": "a calculated one from the Alexandria database"}, "values": {"sites": {"Sc": {"Vzz_1e21_V_per_m2": -0.09, "asymmetry": 0.26, "isotope": "45Sc", "quadrupole_coupling_size_MHz": 0.462, "highest_NQR_line_MHz": 0.098}, "Ga1": {"Vzz_1e21_V_per_m2": 7.12, "asymmetry": 0.21, "isotope": "69Ga", "quadrupole_coupling_size_MHz": 29.4, "highest_NQR_line_MHz": 14.8}, "Ga2": {"Vzz_1e21_V_per_m2": 6.52, "asymmetry": 0.19, "isotope": "69Ga", "quadrupole_coupling_size_MHz": 27.0, "highest_NQR_line_MHz": 13.6}, "Ga3": {"Vzz_1e21_V_per_m2": 6.72, "asymmetry": 0.14, "isotope": "69Ga", "quadrupole_coupling_size_MHz": 27.8, "highest_NQR_line_MHz": 13.9}, "Al": {"Vzz_1e21_V_per_m2": 1.93, "asymmetry": 0.13, "Vzz_axis": "at 46° to its shortest bond (to Ga)", "isotope": "27Al", "quadrupole_coupling_size_MHz": 6.84, "highest_NQR_line_MHz": 2.05}}}, "ground_state": {"method": "r²SCAN", "program": "dft", "energy_above_hull_meV_per_atom": 0, "magnetic_order": "none"}, "notes_on_the_results": {"notes": ["Among the atoms of Al, Vzz lies along 2 different directions.", "By Löwdin's projections, Al's p orbital along the axis of Vzz holds 0.60 electrons, and the two across it 0.74 each on average. These counts move charge from anions to cations, so they compare only between sites with like neighbours, and to about 0.03 electron. In our tests an imbalance of under 0.2 electron followed the gradient poorly.", "At Sc, Ga1, Ga2 and Ga3, a coarser mesh of k-points may change the gradient by up to a quarter, or by 0.04 × 10²¹ V/m² where it is small."]}, "run_times": {"this_property": ["r²SCAN single point with electric field gradients, 2 runs (16 atoms): 14 s (324 k-points) and 19 s (704 k-points) on 16 vCPUs (AMD EPYC).", "r²SCAN single point (16 atoms, 324 k-points): 19 s on 16 vCPUs (AMD EPYC).", "Together these used 14 vCPU-minutes."]}}